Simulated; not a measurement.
{"formula": "SiC", "space_group": "F-43m", "property": "point defect", "of": {"defect": "La on C's site"}, "method": {"name": "r²SCAN supercell at one k-point, searched from several starting structures in PBEsol, corrected for its size, and set against HSE06's band edges, with the energies of the states that are stable or nearly so from a larger supercell of 144 atoms", "program": "VASP 6.6.1, with our DFT code for the band edges and the permittivity, and pydefect 0.10.1 for the correction", "known_error": "This sort of defect wasn't checked systematically, but donors' levels deeper than 0.1 eV were 0.4 eV from measured ones on average, and anion vacancies' 0.6 eV; formation energies were 0.5 eV off for Schottky and Frenkel pairs, nearly all in halides, and a like calculation of neutral oxygen vacancies was 0.8 eV off; those tests had no larger supercell."}, "notes": ["Where La has a partly filled d or f shell, its levels are less sure, since r²SCAN misplaces such a shell.", "The remaining notes are on the crystal's structure and ground state.", "The gap in r²SCAN is typically 20 to 30% too narrow, by our tests."], "caution": "Some of these results are doubtful; see the notes after them.", "values": {"host_band_gap_eV": 2.23, "stable_charges": [3, 2, 1, 0], "further_charges_may_be_stable": true, "transition_levels": [{"charges": "+3/+2", "above_valence_band_eV": 1.01, "below_conduction_band_eV": 1.22}, {"charges": "+2/+1", "above_valence_band_eV": 1.86, "below_conduction_band_eV": 0.37}, {"charges": "+1/0", "above_valence_band_eV": 1.91, "below_conduction_band_eV": 0.32, "kind": "probably a shallow donor"}], "formation_energy_with_fermi_level_at_valence_band_top_eV": {"+3": 8.06, "+2": 9.07, "+1": 10.94, "0": 12.84, "-1": 15.46}, "formation_energy_with_fermi_level_in_mid_gap_eV": 11.3, "growth_for_these_energies": {"favours_the_defect": "most", "chemical_potentials_from_elements_at_0_K_eV": {"La": -1.05, "C": -0.01}, "in_equilibrium_with": ["solid LaC₄ from our own calculations", "solid La₃Si₄ from Alexandria"]}, "unpaired_electrons": {"+3": 0, "+2": 1, "+1": 0, "0": 1}}, "structure": {"cell": {"a": 4.356}, "sites": [["Si", "4a", 0, 0, 0], ["C", "4c", 0.25, 0.25, 0.25]], "relaxed_in": "r²SCAN", "starting_structure": "a measured one from the Crystallography Open Database"}, "ground_state": {"method": "r²SCAN", "program": "our DFT code", "energy_above_hull_meV_per_atom": 0, "magnetic_order": "none"}, "notes_on_the_results": {"notes": ["Charges from +3 to −1 were calculated, in a supercell of 72 atoms whose images lie 9.7 Å apart. There, at one mean-value k-point, away from Γ, VASP relaxed 18 defect structures with PBEsol, and then, with r²SCAN, the best at each charge that the defect held. A relaxation stops, often at its first step in the second functional, once it is predicted to gain under 4 meV more in the first or 8 meV in the second, and that gain is counted. One that runs out of steps may have up to 50 meV left. The size correction (after Kumagai and Oba) uses a static permittivity of 9.8.", "Aligned by the mean electrostatic potential, HSE06's valence-band top lies 0.50 eV below r²SCAN's, and its conduction-band bottom 0.01 eV above r²SCAN's, whose gap is 1.72 eV with the supercell's settings. Unless it is said below, a deep level stays put while those edges move, so its depth changes by that edge's shift.", "With r²SCAN, VASP also relaxed the states that are stable or nearly so in a larger supercell, of 144 atoms whose images lie 12.7 Å apart, and corrected them likewise. That changed their energies by +0.59 eV at +3, +0.50 eV at +2, +0.58 eV at +1 and +0.14 eV at 0. The results include those changes, while the structures and any other state's energy are the first cell's. Counting from the valence-band top, the first cell alone gave (+3/+2) at 1.11 eV; (+2/+1) at 1.78 eV; (+1/0) shallow, about 0.042 eV from the conduction-band bottom by a hydrogen-like model. A still larger cell might move (+1/0) and the formation energy by up to as much again, either way.", "No negative state was found to be stable in the gap (though the crossing (0/−1) lies only 0.39 eV inside the conduction band). At a charge of 0 the electron has a wide orbital made of the band's own states, so that electron's energy is counted from the conduction-band bottom, and moves with it from r²SCAN to HSE06.", "At a charge of 0, with one unpaired electron and 56% of the atoms' spin on two Si and one La, it has 5 Si at 2.53 to 2.87 Å and 5 C at 2.54 to 2.87 Å, where C had 4 Si at 1.89 Å, and lies 0.8 Å off the site, and 2 Si atoms have moved 1.0 Å away from the defect's site. At a charge of +1, it has 5 Si at 2.53 to 2.87 Å and 5 C at 2.54 to 2.85 Å, where C had 4 Si at 1.89 Å, and lies 0.8 Å off the site, and 2 Si atoms have moved 1.0 Å away from the defect's site. At a charge of +2, with one unpaired electron and 70% of the atoms' spin on one La and two Si, it has 6 Si at 2.53 to 2.99 Å and 5 C at 2.59 to 3.03 Å, where C had 4 Si at 1.89 Å and 1 C at 3.08 Å, and lies 0.8 Å off the site, and 2 Si atoms have moved 1.0 Å away from the defect's site. At a charge of +3, it has 6 Si at 2.53 to 2.89 Å and 4 C at 2.58 Å, where C had 4 Si at 1.89 Å, and lies 0.9 Å off the site, and 2 Si atoms have moved 1.0 Å away from the defect's site.", "At a charge of −1 it or the atoms near it can rearrange, but the best such structure that was found misses being stable by 0.39 eV where it comes nearest: it has 3 C at 2.54 to 2.59 Å and 7 Si at 2.57 to 3.02 Å, where C had 4 Si at 1.89 Å, and lies 0.8 Å off the site, and 3 Si atoms have moved 0.8 to 0.9 Å away from the defect's site.", "The supercell's shape and volume were held, and the strain around this La reaches its images, so the formation energies may be too high or too low.", "The level (+1/0) is probably shallow, since nearly all of its depth is the correction for the cell's size. The size correction reaches 2.8 eV in the first supercell, so the energy at a charge of +3 and +2 is less sure. The charge +1 is stable by only 0.02 eV, which is within this method's error, so it may not be stable at all. No charge more positive than +3 was calculated, though it may reach one, so a level may be missing, and the formation energy too high. At a charge of +1 the larger supercell changed the energy by far more than is usual, so the two cells may have relaxed to different structures, and the energies and levels there are less sure. Only the nearest neighbours are listed, so longer bonds may be left out.", "The functionals r²SCAN and HSE06 agree that this defect can turn positive (a donor level), and that it is stable at a charge of +3, +2, +1 and 0. A level counts here however deep it is, and needn't dope the crystal. Further charges may be stable in each. Of the levels that can be compared, (+2/+1) differs most: r²SCAN and HSE06 put it 83% and 78% of the way up their gaps, and differ by 5% of the gap. Levels that aren't settled in HSE06 are left out of this comparison, and the functionals may differ more on those. These results aren't independent: the hybrid starts from r²SCAN's structures and spins and tries no other charge, and r²SCAN takes HSE06's band edges. The defect wasn't calculated in DD-RSH-CAM.", "Across a series of dopants on C's site in this crystal, r²SCAN, HSE06 and DD-RSH-CAM only partly agree on the trend of the levels that all three give as values. Among 7 dopants, 14 pairs of those levels have the same charges and lie at least 5% of the gap apart in some functional, and all three put 10 of these pairs in the same order. That leaves out any level that one of them doesn't settle, on which they may agree less. On whether a dopant can turn positive, negative, both or neither anywhere in the gap, they agree for 7 of the 7 whose stable charges all three give."]}, "run_times": {"this_property": ["Our DFT code, r²SCAN single point (2 atoms, 432 k-points): 3 s on 4 vCPUs (AMD EPYC).", "Our DFT code, HSE06 single point with band energies (2 atoms, 432 k-points, bands at 1 k-point): 4 s on 16 vCPUs (AMD EPYC).", "Our DFT code, r²SCAN single point with band energies (2 atoms, 10×10×10 k-mesh, bands at 4 k-points): 3 s on 4 vCPUs (AMD EPYC).", "Our DFT code, r²SCAN DFPT Γ-point phonons, permittivity and Born charges with their ground state (2 atoms, 432 k-points, further k-points of its own for the field's response): 5 s on 4 vCPUs (AMD EPYC).", "pydefect, finite-size charge corrections, 23 runs: 2 to 3 s each on 4 vCPUs (AMD EPYC), summing to 60 s.", "Its runs, timed or not, include those on the perfect crystal, and any on an element, but not those behind its hull of competing phases."]}}